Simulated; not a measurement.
{"formula": "CsH2PO4", "space_group": "P2_1/m", "property": "relaxed structure and ground state", "method": {"name": "r²SCAN", "program": "VASP 6.6.1", "in_general": "The crystal is relaxed with density functional theory in VASP, a plane-wave PAW code, using r²SCAN, a meta-GGA functional, with spin. DFT starts from a learned potential's guess (PET-MAD or PET-OMat) where that lies near the starting structure, and from the starting structure too where the guess goes far. A few collinear magnetic orders are tried wherever a moment survives, and the relaxation keeps the starting symmetry unless such an order lowers it. All this is at 0 K, for perfectly ordered crystals, without zero-point energy, spin–orbit coupling, a Hubbard U or long-range dispersion forces. VASP gives the energies, forces and stresses, and our own optimiser moves the atoms and the cell, with the stress corrected for the finite cutoff.", "caveats": ["In the real crystal, the H of each of the shortest hydrogen bonds lies in one of two places at random. Here it lies midway between them."]}, "structure": {"cell": {"a": 4.914, "b": 6.282, "c": 7.935, "beta": 108.64}, "sites": [["Cs", "2e", 0.4719, 0.25, 0.7335], ["H", "2a", 0, 0, 0], ["H", "2e", 0.6773, 0.25, 0.349], ["P", "2e", 0.0296, 0.25, 0.2324], ["O", "2e", 0.3497, 0.25, 0.3193], ["O", "2e", 0.8929, 0.25, 0.3875], ["O", "4f", 0.0837, 0.5482, 0.879]], "relaxed_in": "r²SCAN", "starting_structure": "a calculated one from the Materials Project", "before_relaxation": {"space_group": "P2_1/m", "cell": {"a": 4.949, "b": 6.589, "c": 8.039, "beta": 107.82}, "sites": [["Cs", "2e", 0.4494, 0.25, 0.7318], ["H", "2a", 0, 0, 0], ["H", "2e", 0.6723, 0.25, 0.345], ["P", "2e", 0.0316, 0.25, 0.2298], ["O", "2e", 0.3501, 0.25, 0.318], ["O", "2e", 0.8885, 0.25, 0.3828], ["O", "4f", 0.0796, 0.5555, 0.8802]]}}, "values": {"volume_Å3_per_atom": 14.51, "density_g_per_cm3": 3.29, "formation_energy_eV_per_atom": -1.961, "cohesive_energy_eV_per_atom": 4.46, "band_gap_eV": 5.97, "least_direct_gap_eV": 6.08, "magnetic_order": "none"}, "measured": ["Measured at an unlisted temperature, in space group P2_1: a = 4.883 Å, b = 6.372 Å, c = 7.906 Å and β = 107.73° (Itoh et al., Journal of the Physical Society of Japan 52, 2626, 1983; COD 1535907). That crystal had deuterium in place of hydrogen. The relaxed volume is 0.9% smaller. The relaxed crystal is more symmetric than the measured one: its cell's shape differs by strains of up to 1.4%, and its atoms are displaced by up to 0.20 Å."], "notes_on_the_results": {"notes": ["Relaxed CsH₂PO₄: space group P2_1/m, 16 atoms in the primitive cell, 14.51 Å³ per atom, 3.29 g/cm³", "Neighbours: Cs has 13 O at 3.14 to 3.93 Å. H1 has 2 O at 1.20 Å (180° apart). H2 has 1 O at 1.00 Å, and faces 1 O at 1.55 Å (O–H···O 172°). P has 4 O (1 at 1.50, 2 at 1.54 and 1 at 1.58 Å). O1 has 1 P at 1.50 Å and 3 Cs (1 at 3.15 and 2 at 3.32 Å). O2 has 1 H at 1.00 Å, 1 P at 1.58 Å and 4 Cs (1 at 3.26, 2 at 3.59 and 1 at 3.93 Å). O3 has 1 H at 1.20 Å, 1 P at 1.54 Å and 3 Cs (1 at 3.14, 1 at 3.40 and 1 at 3.42 Å). The shortest Cs–P distance is 3.87 Å.", "Formation energy: −1.961 eV per atom, from bcc Cs (space group Im-3m), H₂ molecules, black P (space group Cmce; measured enthalpies start from red P or else from white P, which lies higher) and O₂ molecules.", "Magnetism: no moments survive from a start with parallel spins.", "Band gap (r²SCAN): 5.97 eV, indirect, from the zone-boundary point k = (0.5, 0, 0) to Γ. The least direct gap is 6.08 eV, at Γ. Here k is in the reciprocal axes of the conventional cell."]}, "run_times": {"this_calculation": ["The learned potential PET-MAD, first guess at the structure, which DFT may not use (16 atoms): 13 s on 4 vCPUs (Intel Xeon).", "VASP, r²SCAN single point, 2 runs (16 atoms): 3.1 min (24 k-points, spin-polarised, light settings) and 3.8 min (90 k-points) on 4 vCPUs (AMD EPYC).", "The learned potential PET-OMat, finite-difference Hessian to precondition DFT's relaxation (16 atoms): 10 s on 4 vCPUs (Intel Xeon).", "VASP, r²SCAN relaxation (16 atoms, 24 k-points, 3 steps): 93 s on 16 vCPUs (Intel Xeon).", "VASP, r²SCAN single point with band energies (16 atoms, 54 k-points, bands at 130 k-points): 4.6 min on 16 vCPUs (Intel Xeon).", "Together these used 2.1 vCPU-hours."]}}